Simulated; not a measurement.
{"formula": "Bi2WO6", "space_group": "Cmc2_1", "property": "orbital make-up of the electronic states", "method": {"name": "r²SCAN, with Löwdin's projections of the states", "program": "our DFT code", "known_error": "In our tests on 61 crystals, our DFT code and VASP agreed within 0.05 eV on a centre and 1 point on a share nine times in ten, but another choice of orbitals often changes a share by 10 to 60% of itself, and typically moves a centre by 0.1 eV, or by 0.3 for an early metal's d and 0.7 for a metal's p."}, "notes": ["Our DFT code projects the states on free atoms' orbitals, made orthogonal by Löwdin's method, and our own script averages over energy, so counts and shares are approximate.", "A shell's centre is the mean energy of the middle 80% of its filled states, over all its element's atoms, and its marks are the means around their 10% and 90% points. Its count includes its share of the bonds, so a formally empty shell has one too.", "What a shell has below the lowest energy that is counted, as in the 2s bands of N, O and F, is left out, so its count can be short.", "Energies are from the valence-band top, and states are counted down to −12 eV, or −17 for Bi 6s. A shell may have gaps between its marks, so its centre is a mean and needn't be a level. Weight in a distant band can pull a mark far out, and the centre too.", "The shares of the highest filled and the lowest empty state are means over any states that are degenerate with them. Those within 0.3 eV can differ, since a flatter band nearby can outweigh that state.", "The rest of the states lies in shells that aren't named, such as most elements' outer s, or in no orbital, as between the atoms. Most metals' empty p shells aren't projected on, so their neighbours' counts and shares take in part of that weight.", "These states are calculated without spin–orbit coupling, which would split Bi 6p and W 5d.", "The remaining notes are on the crystal's structure and ground state.", "With spin–orbit coupling a gap in r²SCAN is usually too narrow, so it needn't be nearer the real one than the gap without."], "caution": "The crystal's structure or ground state is in some doubt; see the notes after the results.", "structure": {"cell": {"a": 16.478, "b": 5.446, "c": 5.477}, "sites": [["Bi", "8b", 0.1728, 0.2444, 0], ["W", "4a", 0, 0.2563, 0.4631], ["O", "4a", 0, 0.0557, 0.7209], ["O", "4a", 0, 0.454, 0.1211], ["O", "8b", 0.111, 0.2389, 0.3927], ["O", "8b", 0.2499, 0.4963, 0.2085]], "relaxed_in": "r²SCAN", "starting_structure": "a calculated one from the Open Quantum Materials Database"}, "values": {"filled_shells": {"Bi 6s": {"electrons_per_atom": 1.8, "centre_eV": -7.86, "lower_mark_eV": -9.6, "upper_mark_eV": -0.8}, "Bi 6p": {"electrons_per_atom": 1.3, "centre_eV": -3.17, "lower_mark_eV": -5.0, "upper_mark_eV": -1.0}, "W 5d": {"electrons_per_atom": 3.1, "centre_eV": -4.35, "lower_mark_eV": -6.1, "upper_mark_eV": -2.3}, "O 2p": {"electrons_per_atom": 4.9, "centre_eV": -2.47, "lower_mark_eV": -5.4, "upper_mark_eV": -0.5}}, "shares_within_0.3_eV_of_the_valence_band_top_percent": {"O 2p": 82, "Bi 6s": 11, "Bi 6p": 5, "W 5d": 1, "the rest": 2}, "shares_within_0.3_eV_of_the_conduction_band_bottom_percent": {"W 5d": 71, "O 2p": 25, "Bi 6p": 1, "the rest": 3}, "shares_of_the_highest_filled_state_percent": {"O 2p": 83, "Bi 6s": 10, "Bi 6p": 5, "W 5d": 1, "the rest": 1}, "shares_of_the_lowest_empty_state_percent": {"W 5d": 73, "O 2p": 24, "Bi 6p": 1, "the rest": 2}}, "ground_state": {"method": "r²SCAN", "program": "our DFT code", "energy_above_hull_meV_per_atom": 6, "magnetic_order": "none"}, "notes_on_the_results": {"notes": ["The remaining notes are on the crystal's structure and ground state.", "The crystal's relaxation began in space group P2_1 with 18 atoms in the primitive cell, and ended within 0.03 Å of the higher symmetry of space group Cmc2_1.", "The crystal lies 6 meV per atom above another structure of this formula, a measured one (COD 2108252) in space group Pca2_1.", "Without spin–orbit coupling, a wide gap in r²SCAN of an oxide of Bi is typically within about 10% of the measured edge of absorption."]}, "run_times": {"this_property": ["Our DFT code, r²SCAN single point with density of states (18 atoms, 75 k-points, 770-point k-mesh for the density of states): 66 s on 16 vCPUs (AMD EPYC)."]}}